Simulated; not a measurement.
{"formula": "Cs2SnBr6", "space_group": "Fm-3m", "property": "the band gap in LAK, TASK, mTASK or HLE17, semilocal stand-ins for a hybrid", "method": {"name": "a meta-GGA made for gaps, starting from the crystal as relaxed in r²SCAN+rVV10", "program": "VASP 6.6.1", "settings": {"functional": "TASK"}, "run_in": "TASK", "in_general": "Each meta-GGA is self-consistent on the ground state's structure and magnetic order, without spin–orbit coupling. Against measured gaps, our mean signed errors for s–p semiconductors and for insulators over 4.5 eV were: TASK +0.1 and −0.5 eV, mTASK +0.4 and +0.5, LAK −0.2 and −2.4, HLE17 −0.3 and −1.7, and r²SCAN −0.6 and −2.5. All were low for oxides with empty d shells, and TASK averaged −0.7 in oxides and fluorides. VASP gives the levels, and our own scripts find the band edges. Any check in GPAW calls Libxc through a wrapper of our own for LAK and HLE17, and makes some of its PAW files afresh."}, "values": {"band_gap_in_TASK_in_eV": 2.33, "excess_of_the_least_direct_gap_over_the_band_gap_in_TASK_in_eV": 0}, "structure": {"cell": {"a": 10.778}, "sites": [["Cs", "8c", 0.25, 0.25, 0.25], ["Sn", "4a", 0, 0, 0], ["Br", "24e", 0.2434, 0, 0]], "relaxed_in": "r²SCAN+rVV10", "starting_structure": "a calculated one from the Materials Project"}, "notes_on_the_results": {"notes": ["Band gap in TASK, by VASP, on the structure that r²SCAN+rVV10 gave: 2.33 eV, direct, at Γ.", "Band gap in r²SCAN+rVV10 itself, by our DFT code in the ground state: 1.66 eV, direct, at Γ."]}, "run_times": {"this_calculation": ["VASP, TASK ground state and band-edge search (9 atoms, 3×3×3 k-mesh): 89 s on 16 vCPUs (AMD EPYC)."]}}